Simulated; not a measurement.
{"material": "amorphous Sr₀.₈Al₀.₂O₀.₈N₀.₂ on 4H-SiC", "family": "amorphous insulators on GaN and silicon carbide", "design": {"channel": "4H-SiC", "host": "Sr", "guest": "Al", "share": 0.2, "nitrogen": 0.2}, "what": "one cell of amorphous Sr₀.₈Al₀.₂O₀.₈N₀.₂", "formula": "Al11Sr44N11O44", "method": "Quenched from the melt with the learned potential PET-MAD, which also gave the vibrations, and relaxed with its cell in r²SCAN (our DFT code). The gap with vibrations is from one snapshot, so its difference from the gap at rest is noisy. A gap is at Γ. It passes over one filled level for every 20 anions, and up to as many empty ones that are spread over fewer than ten atoms. The optical permittivity is from r²SCAN in VASP.", "check_against_measurements": {"summary": "Barriers for holes were compared with 18 photoemission values from three groups, mostly of simple oxides on GaN. A change of insulator within one group's values was 0.63 eV off, against 1.03 eV for predicting no change, but among the metal oxides alone it was hardly better than predicting no change. Barriers for electrons failed the same check (1.6 eV off, no better than no change), and oxynitrides, the interface's own dipole and the other properties are unchecked.", "properties": {"barrier for holes": {"bar": "missed, with an error in a change of 0.63 eV, where 0.5 was allowed and predicting no change gives 1.03", "least_change_taken_as_resolved": "0.65 eV"}}, "failed": {"barrier for electrons": "an error in a change of 1.63 eV, against a bar of 0.50 and 1.60 for predicting no change"}}, "known_limit": "Against 12 measured cases on GaN and SiC, ten of this method's conduction edges were within about 0.8 eV, as often high as low. MgO's was about 3 eV too low, and that of an oxide of Al and Ti 1.5 eV too high. So a change in the barrier for electrons between insulators was no better than predicting none.", "caveats": ["By our own rule, a cell is partly crystallised if its cations' strongest Bragg peak is over half a perfect crystal's. Glassy ones have 0.15 to 0.4 of it, and some lie between.", "The hybrid's gaps of these glasses can miss those of real films by about 2 eV either way. Silica's is 9.9 eV against a measured 8.9 (Afanas'ev and Stesmans, 2000), and MgO's barriers on GaN are 2.3 eV for holes and 0.1 for electrons, against a measured 1.2 and 2.8 (Supardan and colleagues, 2019)."], "quench_ps": 13.8, "partly_crystallised": false, "gap_ev": {"r2scan": 1.366, "hse06": 2.006, "dielectric_dependent_pbe0": 2.941, "dielectric_dependent_pbe0_with_vibrations": 3.069}, "cations": {"Al": {"anions_around": 3.727, "median_bond_angstrom": 1.798}, "Sr": {"anions_around": 5.068, "median_bond_angstrom": 2.534}}, "largest_force_left_ev_angstrom": 0.037, "structure_from_learned_potential": {"lattice_angstrom": [[12.816, 0.0, 0.0], [0.0, 12.816, 0.0], [0.0, 0.0, 12.816]], "sites_fractional": [["O", 0.6672, 0.5336, 0.0776], ["Sr", 0.7188, 0.2895, 0.4701], ["O", 0.7575, 0.8557, 0.3962], ["N", 0.6992, 0.6176, 0.6087], ["O", 0.4859, 0.971, 0.2777], ["Sr", 0.8354, 0.111, 0.7786], ["Sr", 0.5161, 0.6181, 0.0146], ["Sr", 0.0853, 0.7017, 0.617], ["Sr", 0.836, 0.2336, 0.1578], ["O", 0.2889, 0.5421, 0.2293], ["Sr", 0.3721, 0.8436, 0.8425], ["O", 0.5066, 0.2428, 0.8969], ["N", 0.2225, 0.2496, 0.8894], ["O", 0.3833, 0.0986, 0.0814], ["O", 0.5479, 0.3299, 0.5562], ["Sr", 0.4319, 0.6717, 0.2851], ["Al", 0.3201, 0.6203, 0.7589], ["O", 0.4044, 0.6545, 0.8616], ["Sr", 0.3425, 0.0978, 0.2588], ["O", 0.0233, 0.282, 0.1477], ["Al", 0.4814, 0.9478, 0.4172], ["Al", 0.8797, 0.4725, 0.3198], ["Sr", 0.3623, 0.7803, 0.5703], ["O", 0.9458, 0.8323, 0.5742], ["O", 0.2484, 0.505, 0.7791], ["N", 0.579, 0.0377, 0.4777], ["Sr", 0.1248, 0.4048, 0.8683], ["Sr", 0.1614, 0.16, 0.7339], ["N", 0.9866, 0.016, 0.68], ["O", 0.4996, 0.8034, 0.4226], ["Sr", 0.0216, 0.4509, 0.5076], ["Al", 0.8124, 0.9659, 0.0746], ["O", 0.09, 0.8061, 0.2794], ["O", 0.5104, 0.8224, 0.6916], ["O", 0.5195, 0.5231, 0.3455], ["Sr", 0.1288, 0.6668, 0.9327], ["N", 0.798, 0.9826, 0.9286], ["Al", 0.8856, 0.8724, 0.9168], ["N", 0.9404, 0.8105, 0.8046], ["Sr", 0.3952, 0.4002, 0.8706], ["Al", 0.1728, 0.2467, 0.5034], ["O", 0.4761, 0.235, 0.2979], ["O", 0.1709, 0.8444, 0.9644], ["Sr", 0.6225, 0.2969, 0.7324], ["Sr", 0.4957, 0.002, 0.6587], ["Sr", 0.1491, 0.6338, 0.3198], ["Al", 0.8969, 0.8936, 0.6918], ["Al", 0.8084, 0.5574, 0.5498], ["N", 0.8122, 0.4646, 0.4424], ["Sr", 0.1324, 0.899, 0.7858], ["O", 0.9291, 0.5728, 0.6149], ["Sr", 0.961, 0.1699, 0.5512], ["O", 0.9961, 0.9987, 0.4414], ["Sr", 0.8498, 0.6347, 0.7808], ["Sr", 0.175, 0.1947, 0.0702], ["O", 0.1661, 0.5764, 0.503], ["O", 0.7886, 0.1965, 0.6108], ["Sr", 0.5697, 0.6281, 0.7571], ["Sr", 0.6417, 0.1202, 0.9693], ["O", 0.1927, 0.1188, 0.5445], ["Sr", 0.1816, 0.9372, 0.3745], ["Sr", 0.6712, 0.3856, 0.9602], ["Sr", 0.4553, 0.2711, 0.0957], ["Sr", 0.7648, 0.0245, 0.4935], ["Al", 0.2598, 0.9984, 0.5845], ["Sr", 0.9934, 0.1155, 0.2904], ["N", 0.3582, 0.9791, 0.4814], ["O", 0.6844, 0.9742, 0.1308], ["O", 0.2302, 0.7254, 0.7486], ["O", 0.9066, 0.0387, 0.1415], ["Sr", 0.4452, 0.1919, 0.4827], ["O", 0.8268, 0.4211, 0.2072], ["Al", 0.0365, 0.9436, 0.5633], ["Sr", 0.5511, 0.5151, 0.527], ["O", 0.8853, 0.837, 0.0519], ["O", 0.1608, 0.0532, 0.2208], ["Sr", 0.6581, 0.799, 0.548], ["O", 0.2793, 0.3153, 0.4529], ["O", 0.5107, 0.7517, 0.1431], ["O", 0.1746, 0.4983, 0.0338], ["Sr", 0.9292, 0.8153, 0.3844], ["Sr", 0.625, 0.1134, 0.2714], ["O", 0.4095, 0.4598, 0.0514], ["N", 0.1656, 0.8845, 0.5672], ["Sr", 0.1299, 0.3572, 0.2808], ["O", 0.3966, 0.5967, 0.6422], ["Sr", 0.0734, 0.9061, 0.1195], ["O", 0.1233, 0.3143, 0.6163], ["O", 0.0648, 0.2549, 0.418], ["O", 0.7624, 0.9251, 0.6758], ["O", 0.6983, 0.6979, 0.8862], ["O", 0.5703, 0.4541, 0.818], ["Sr", 0.2723, 0.4557, 0.5935], ["Sr", 0.6359, 0.839, 0.2644], ["Sr", 0.9906, 0.4658, 0.1022], ["Sr", 0.3737, 0.1129, 0.891], ["O", 0.6491, 0.2577, 0.1163], ["Al", 0.2846, 0.4651, 0.1117], ["O", 0.5103, 0.9662, 0.9015], ["Sr", 0.4853, 0.9329, 0.0886], ["O", 0.7447, 0.2404, 0.8697], ["O", 0.9463, 0.5706, 0.9448], ["Sr", 0.7977, 0.656, 0.0361], ["Sr", 0.3852, 0.397, 0.3218], ["Sr", 0.6577, 0.8711, 0.8302], ["O", 0.7985, 0.1703, 0.3444], ["N", 0.0116, 0.5111, 0.3037], ["Sr", 0.6438, 0.4372, 0.2261], ["N", 0.3027, 0.0105, 0.7239], ["O", 0.2783, 0.3329, 0.1661]]}, "structure_after_r2scan": {"lattice_angstrom": [[12.705, 0.067, 0.142], [0.067, 12.746, 0.015], [0.142, 0.015, 12.953]], "sites_fractional": [["O", 0.6661, 0.53, 0.0765], ["Sr", 0.722, 0.2868, 0.469], ["O", 0.7629, 0.8481, 0.3943], ["N", 0.6977, 0.6193, 0.6117], ["O", 0.4786, 0.9733, 0.2759], ["Sr", 0.8332, 0.1049, 0.775], ["Sr", 0.517, 0.6208, 0.0126], ["Sr", 0.0869, 0.6973, 0.6208], ["Sr", 0.8383, 0.2332, 0.1537], ["O", 0.2925, 0.5457, 0.2278], ["Sr", 0.3694, 0.846, 0.8414], ["O", 0.508, 0.2453, 0.8987], ["N", 0.224, 0.2553, 0.8899], ["O", 0.3828, 0.1032, 0.0803], ["O", 0.5491, 0.3286, 0.558], ["Sr", 0.4341, 0.6743, 0.2848], ["Al", 0.3172, 0.6211, 0.7594], ["O", 0.3984, 0.6526, 0.8627], ["Sr", 0.3416, 0.1087, 0.2571], ["O", 0.0227, 0.2864, 0.1447], ["Al", 0.4797, 0.9495, 0.4142], ["Al", 0.8771, 0.4722, 0.3271], ["Sr", 0.3594, 0.7801, 0.5707], ["O", 0.9462, 0.8266, 0.5744], ["O", 0.24, 0.5087, 0.7801], ["N", 0.5841, 0.0345, 0.4671], ["Sr", 0.1168, 0.4111, 0.8772], ["Sr", 0.1632, 0.1655, 0.7365], ["N", 0.9842, 0.0101, 0.6781], ["O", 0.4983, 0.8046, 0.4203], ["Sr", 0.023, 0.4494, 0.5086], ["Al", 0.8143, 0.9667, 0.073], ["O", 0.0968, 0.8083, 0.2783], ["O", 0.5077, 0.8233, 0.6915], ["O", 0.519, 0.5231, 0.3469], ["Sr", 0.1311, 0.6696, 0.9328], ["N", 0.798, 0.982, 0.9285], ["Al", 0.886, 0.8702, 0.9162], ["N", 0.9369, 0.8054, 0.8035], ["Sr", 0.3919, 0.4041, 0.8705], ["Al", 0.1731, 0.2451, 0.5028], ["O", 0.4811, 0.2415, 0.2949], ["O", 0.1712, 0.8485, 0.961], ["Sr", 0.6246, 0.2967, 0.7309], ["Sr", 0.4939, 0.0023, 0.6507], ["Sr", 0.1518, 0.6333, 0.3221], ["Al", 0.8948, 0.8881, 0.6909], ["Al", 0.8095, 0.5563, 0.556], ["N", 0.8139, 0.4618, 0.4518], ["Sr", 0.1298, 0.8999, 0.7832], ["O", 0.93, 0.5694, 0.6198], ["Sr", 0.9661, 0.166, 0.5545], ["O", 0.9965, 0.9943, 0.4422], ["Sr", 0.8485, 0.6294, 0.7851], ["Sr", 0.1769, 0.1966, 0.0696], ["O", 0.1703, 0.573, 0.5028], ["O", 0.7885, 0.1926, 0.6089], ["Sr", 0.5662, 0.6281, 0.756], ["Sr", 0.6431, 0.1203, 0.9689], ["O", 0.1835, 0.1164, 0.5466], ["Sr", 0.1859, 0.9394, 0.3738], ["Sr", 0.669, 0.3852, 0.9568], ["Sr", 0.4571, 0.2741, 0.0923], ["Sr", 0.7702, 0.0213, 0.4891], ["Al", 0.2571, 0.9994, 0.5854], ["Sr", 0.9895, 0.1129, 0.2931], ["N", 0.3599, 0.9858, 0.4854], ["O", 0.6853, 0.9768, 0.131], ["O", 0.2296, 0.729, 0.7481], ["O", 0.9086, 0.0397, 0.1379], ["Sr", 0.45, 0.1927, 0.4787], ["O", 0.8244, 0.4194, 0.2176], ["Al", 0.0369, 0.9381, 0.5623], ["Sr", 0.5548, 0.515, 0.526], ["O", 0.8864, 0.836, 0.0505], ["O", 0.1613, 0.0566, 0.2216], ["Sr", 0.658, 0.7987, 0.5464], ["O", 0.2839, 0.3095, 0.4541], ["O", 0.5192, 0.753, 0.1443], ["O", 0.1736, 0.5019, 0.0392], ["Sr", 0.9355, 0.8051, 0.3878], ["Sr", 0.6273, 0.1134, 0.269], ["O", 0.4104, 0.4611, 0.0487], ["N", 0.1683, 0.8809, 0.5661], ["Sr", 0.1253, 0.3563, 0.2785], ["O", 0.3957, 0.595, 0.6441], ["Sr", 0.0751, 0.9092, 0.119], ["O", 0.1237, 0.3146, 0.6145], ["O", 0.0658, 0.2547, 0.4182], ["O", 0.7603, 0.9234, 0.6747], ["O", 0.6897, 0.6945, 0.8893], ["O", 0.5709, 0.4537, 0.8159], ["Sr", 0.2731, 0.451, 0.5982], ["Sr", 0.6383, 0.8434, 0.2667], ["Sr", 0.9867, 0.4721, 0.1082], ["Sr", 0.3745, 0.1153, 0.891], ["O", 0.6516, 0.2574, 0.1116], ["Al", 0.2855, 0.4678, 0.1127], ["O", 0.5088, 0.9668, 0.9026], ["Sr", 0.4853, 0.9338, 0.0893], ["O", 0.7474, 0.2409, 0.8658], ["O", 0.9463, 0.5673, 0.946], ["Sr", 0.7914, 0.6574, 0.0362], ["Sr", 0.3826, 0.4004, 0.3226], ["Sr", 0.6561, 0.8695, 0.8291], ["O", 0.7998, 0.1685, 0.3404], ["N", 0.0092, 0.5147, 0.3069], ["Sr", 0.6399, 0.4314, 0.2234], ["N", 0.2993, 0.0123, 0.7231], ["O", 0.2791, 0.3347, 0.1677]]}, "run_times": ["r²SCAN and HSE06 on the channel's crystal in our DFT code (8 atoms): 8 s on 16 vCPUs (Intel Xeon).", "melt, quench and vibrations of the glass with PET-MAD, 6 runs (110 atoms): 1,805 to 2,743 s each on 4 vCPUs (AMD EPYC).", "r²SCAN relaxation of the glass in our DFT code, 5 runs (110 atoms): 132 to 558 s each on 16 vCPUs (AMD EPYC, Intel Xeon).", "levels of the glass in our DFT code, once with HSE06 and twice with dielectric-dependent PBE0, 5 runs (110 atoms): 309 to 393 s each on 16 vCPUs (AMD EPYC).", "r²SCAN relaxation of the glass in our DFT code, with no result: 374 s on 16 vCPUs (Intel Xeon).", "melt and quench of the insulator on the channel with PET-MAD, 10 runs (279 atoms): 952 to 2,575 s each on 16 vCPUs (AMD EPYC).", "r²SCAN relaxation of the stack in our DFT code, 10 runs (375 atoms): 271 to 1,254 s each on 16 vCPUs (AMD EPYC, Intel Xeon)."]}